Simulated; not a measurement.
{"material": "amorphous SiO₂/largely crystalline HfO₂ with an oxide layer of 50% In and 50% Na", "family": "dipole layers between amorphous silica and largely crystalline hafnia", "design": {"dopant": "Na", "codopant": "In", "share": 50}, "added_cations_1e14_per_cm2": {"In": 3.63, "Na": 3.63}, "method": "Learned potentials made this structure. NEP89 quenched the two films, and PET-MAD relaxed them, and then, with every mass set to 25 u, melted the middle of the stack at 5000 K, held it at 3200 K for 4.5 ps, cooled it to 1400 K in 9 ps and then to 100 K, and relaxed it. r²SCAN at 500 eV (PAW, Γ point, dipole correction) then relaxed it for up to 12 steps, towards 0.12 eV/Å. Atoms tagged 0 stayed where the potentials put them, and those tagged 2 moved as one body. The undoped stacks' and crystalline oxides' values were calculated beforehand in the DFT code, with the same PAW files. A threshold shift is the vacuum step of a blank, which is the same stack with a layer of HfO₂, less this stack's.", "check_against_measurements": "This method missed its check: for six elements, differences between mean shifts were 0.32 V off, where 0.25 was allowed and predicting no change gives 0.44. That supports a large change's direction, and not its size. The other quantities are unchecked. No measured shift was compared for In. No measured shift was compared for Na.", "limits": "There is no silicon channel, gate metal or fixed charge, and the layer was put at the interface by hand. The potentials have no explicit long-range electrostatics. PET-MAD's energies favour large dipoles more than r²SCAN's do, so it probably exaggerates differences between layers. The slab's free faces can set its gap. The melt's height is fixed by an assumed volume for each oxide, which the added thickness mostly repeats.", "note": "This is one small glass. Its step scatters from glass to glass by 0.6 to 1.2 V, depending on the layer, so only the mean of many is a prediction. A state's shares are as the DFT code divides it among the atoms, and another division would give other shares.", "zero_of_the_shifts": "The blank only adds HfO₂ to HfO₂, which should shift nothing, yet its vacuum step lies 0.26 ± 0.05 V from that of the stack with no layer, for an unknown cause. So the zero of these shifts is unsure by about that much, and those from the blank were mostly more negative than the measured ones.", "threshold_shift_of_all_cells_V": {"mean": -0.918, "standard_error": 0.085, "cells": 128, "mean_from_the_stack_with_no_layer": -0.653}, "r2SCAN": {"vacuum_step_hafnia_less_silica_eV": 1.157, "slab_gap_eV": 3.059, "highest_filled_state_shares": {"O": 0.95, "Si": 0.0, "Hf": 0.05, "Na": 0.0, "In": 0.0}, "lowest_empty_state_shares": {"O": 0.64, "Si": 0.23, "Hf": 0.01, "Na": 0.07, "In": 0.05}, "threshold_shift_V": -2.682, "largest_force_left_eV_per_angstrom": 0.592, "dopants": {"In": {"effective_coordination_number": 5.34, "oxygen_bond_angstrom": 2.162, "share_of_its_oxygens_on_Si": 0.33, "share_of_its_oxygens_on_Hf": 0.71}, "Na": {"effective_coordination_number": 4.32, "oxygen_bond_angstrom": 2.373, "share_of_its_oxygens_on_Si": 0.85, "share_of_its_oxygens_on_Hf": 0.2}}, "Si_O_Si_bridges": 41, "oxygens_on_one_Si": 14, "O_O_bonds": 0}, "structure_from_the_learned_potentials": {"cell_angstrom": [10.5, 10.5, 29.0], "elements": "O Si Si O O O Si O O O O Si O Si Si O Si Si O O O Si Si O O O O O O O O O Si O O O Si Si O O O Si O O O O Si O Si O Si O O O O Si O O Si Si O O Si Si O O Si O Si O O O Hf O O Hf O O Hf O O O Hf Hf Hf O O Hf O O Hf O O Hf O O O Hf O O O O O O Hf Hf O O O O O O O O O O O Hf Hf O O O O O O Hf Hf O O Hf O O Hf Hf Hf O O O O Hf O Hf Hf Hf O O O O O Na In O Na O In Na In O Na In", "tags": "1101111001111010111110111011011110010100000000110000011001111100100100001221221122211221221112221111111221112112122212211121221222112222211112211111111111111111", "positions_angstrom": [[10.002, 1.363, 10.466], [1.497, 7.797, 9.605], [0.545, 3.571, 9.056], [0.597, 2.345, 12.744], [10.393, 4.615, 10.067], [5.205, 1.702, 10.488], [4.738, 9.748, 13.525], [4.433, 6.752, 5.469], [5.133, 9.379, 5.964], [9.053, 9.596, 11.053], [4.819, 5.507, 9.716], [9.811, 5.921, 10.813], [9.58, 0.376, 13.471], [8.955, 9.348, 7.105], [7.129, 7.633, 13.634], [5.259, 4.156, 5.524], [2.189, 5.797, 16.302], [9.553, 9.465, 12.644], [1.955, 5.07, 14.887], [7.516, 0.786, 9.7], [6.603, 2.806, 12.636], [8.358, 6.497, 8.359], [2.038, 9.532, 11.996], [1.931, 0.569, 11.466], [1.522, 2.682, 10.021], [4.256, 7.725, 7.906], [8.578, 6.565, 9.938], [9.327, 5.458, 12.241], [6.817, 6.023, 8.282], [5.975, 8.745, 13.38], [0.63, 8.995, 12.582], [8.582, 8.39, 13.339], [5.94, 0.408, 9.753], [9.848, 2.943, 8.081], [9.446, 10.3, 8.319], [3.371, 9.195, 12.793], [4.066, 5.213, 5.903], [0.864, 1.75, 11.26], [5.896, 3.523, 7.935], [5.955, 1.586, 6.009], [10.474, 4.151, 5.792], [6.244, 3.152, 6.389], [1.408, 8.662, 8.142], [2.59, 8.597, 5.901], [10.284, 9.016, 6.18], [8.441, 7.936, 7.679], [5.266, 2.074, 12.147], [7.358, 9.849, 18.132], [6.064, 0.06, 6.623], [7.864, 3.404, 6.202], [1.165, 8.214, 6.609], [2.559, 4.74, 5.455], [1.379, 4.453, 7.958], [5.481, 9.546, 10.362], [0.996, 6.818, 16.734], [1.242, 4.994, 6.406], [0.971, 6.608, 6.438], [2.464, 6.52, 9.394], [0.249, 1.376, 14.096], [9.007, 0.232, 9.869], [5.157, 0.671, 12.918], [7.004, 4.197, 10.186], [9.262, 3.897, 6.867], [3.867, 6.323, 8.696], [2.273, 8.831, 10.528], [5.434, 0.229, 8.123], [4.122, 8.143, 6.308], [0.326, 7.175, 10.482], [6.134, 4.733, 8.996], [9.126, 5.378, 7.509], [7.634, 10.082, 6.466], [3.843, 5.244, 7.502], [2.894, 0.452, 15.894], [5.572, 7.661, 21.728], [5.57, 10.384, 21.535], [0.072, 2.567, 17.474], [9.071, 7.661, 21.727], [7.323, 5.175, 23.49], [3.825, 7.874, 18.196], [7.372, 1.078, 19.984], [9.074, 10.384, 21.535], [0.321, 2.734, 23.54], [9.071, 3.882, 23.116], [7.369, 7.879, 18.492], [5.713, 0.241, 19.238], [3.82, 5.175, 23.49], [9.069, 2.41, 21.727], [2.039, 4.774, 19.501], [3.82, 7.983, 23.542], [7.321, 2.733, 23.545], [9.058, 0.062, 19.256], [7.256, 4.165, 15.81], [5.718, 1.656, 17.766], [9.073, 9.131, 23.118], [0.322, 7.983, 23.541], [0.322, 10.426, 23.492], [4.888, 5.095, 14.361], [0.151, 7.833, 18.294], [3.779, 6.379, 19.705], [9.097, 8.573, 19.471], [0.505, 3.582, 19.301], [0.245, 9.836, 17.964], [0.412, 6.278, 19.742], [0.32, 5.176, 23.49], [2.072, 3.881, 23.116], [7.312, 3.027, 17.428], [2.002, 1.55, 17.652], [5.804, 6.672, 17.794], [7.321, 10.424, 23.492], [3.312, 9.801, 17.532], [3.79, 0.88, 19.789], [9.073, 5.135, 21.532], [3.611, 2.288, 15.64], [2.072, 10.384, 21.535], [5.572, 5.135, 21.534], [5.572, 2.41, 21.729], [7.215, 6.45, 19.945], [5.572, 3.882, 23.117], [7.321, 6.546, 22.016], [3.592, 6.641, 16.527], [7.272, 3.985, 19.173], [8.881, 6.839, 17.677], [2.072, 2.409, 21.727], [0.331, 0.969, 19.893], [3.821, 2.734, 23.543], [3.821, 1.295, 22.018], [5.535, 5.157, 19.325], [7.322, 7.983, 23.544], [2.07, 5.135, 21.533], [2.072, 9.131, 23.117], [2.226, 4.582, 17.443], [10.476, 2.25, 15.415], [0.32, 6.545, 22.016], [5.572, 9.131, 23.118], [0.32, 1.295, 22.017], [2.071, 7.661, 21.725], [3.821, 10.425, 23.493], [3.829, 3.804, 19.571], [5.337, 4.233, 17.462], [1.995, 10.474, 19.175], [8.883, 1.601, 17.777], [7.32, 1.295, 22.018], [3.821, 6.546, 22.016], [5.861, 5.588, 15.904], [4.334, 9.929, 15.061], [3.902, 2.955, 12.355], [9.317, 4.098, 17.41], [6.806, 6.523, 12.514], [7.118, 7.022, 15.124], [9.276, 5.666, 15.732], [3.854, 2.755, 17.744], [1.532, 0.43, 14.449], [6.577, 7.761, 10.724], [5.33, 8.765, 19.13], [3.387, 3.782, 14.173], [3.637, 3.439, 10.206], [9.144, 5.034, 19.321], [2.05, 8.387, 19.121], [3.607, 9.76, 9.06], [7.374, 4.603, 12.19]]}, "structure_after_r2SCAN": {"cell_angstrom": [10.5, 10.5, 29.0], "elements": "O Si Si O O O Si O O O O Si O Si Si O Si Si O O O Si Si O O O O O O O O O Si O O O Si Si O O O Si O O O O Si O Si O Si O O O O Si O O Si Si O O Si Si O O Si O Si O O O Hf O O Hf O O Hf O O O Hf Hf Hf O O Hf O O Hf O O Hf O O O Hf O O O O O O Hf Hf O O O O O O O O O O O Hf Hf O O O O O O Hf Hf O O Hf O O Hf Hf Hf O O O O Hf O Hf Hf Hf O O O O O Na In O Na O In Na In O Na In", "tags": "1101111001111010111110111011011110010100000000110000011001111100100100001221221122211221221112221111111221112112122212211121221222112222211112211111111111111111", "positions_angstrom": [[10.113, 1.35, 10.369], [1.496, 7.727, 9.589], [0.545, 3.571, 9.056], [0.907, 2.467, 12.421], [10.432, 4.544, 10.149], [5.234, 1.743, 10.229], [4.897, 9.921, 13.209], [4.433, 6.752, 5.469], [5.133, 9.379, 5.964], [9.222, 9.569, 11.012], [4.818, 5.532, 9.698], [9.788, 5.871, 10.848], [9.793, 0.58, 13.182], [8.955, 9.348, 7.105], [7.319, 8.146, 13.61], [5.259, 4.156, 5.524], [2.297, 6.311, 15.455], [9.79, 9.578, 12.571], [1.946, 5.59, 14.05], [7.555, 0.707, 9.756], [6.438, 2.803, 12.526], [8.358, 6.497, 8.359], [2.22, 9.48, 11.899], [2.072, 0.466, 11.201], [1.633, 2.59, 9.75], [4.256, 7.725, 7.906], [8.594, 6.538, 9.93], [9.276, 5.486, 12.286], [6.817, 6.023, 8.282], [6.373, 9.307, 12.939], [0.817, 9.018, 12.542], [8.873, 8.61, 13.452], [5.97, 0.37, 9.72], [9.848, 2.943, 8.081], [9.446, 10.3, 8.319], [3.566, 9.105, 12.664], [4.066, 5.213, 5.903], [1.059, 1.702, 11.024], [5.896, 3.523, 7.935], [5.955, 1.586, 6.009], [10.474, 4.151, 5.792], [6.244, 3.152, 6.389], [1.408, 8.662, 8.142], [2.59, 8.597, 5.901], [10.284, 9.016, 6.18], [8.441, 7.936, 7.679], [5.129, 2.245, 11.832], [7.375, 10.214, 17.253], [6.064, 0.06, 6.623], [7.864, 3.404, 6.202], [1.165, 8.214, 6.609], [2.559, 4.74, 5.455], [1.379, 4.453, 7.958], [5.432, 9.545, 10.343], [1.208, 7.415, 15.896], [1.242, 4.994, 6.406], [0.971, 6.608, 6.438], [2.415, 6.446, 9.288], [0.473, 1.571, 13.772], [9.073, 0.22, 9.864], [4.671, 0.891, 12.589], [6.934, 4.332, 10.3], [9.262, 3.897, 6.867], [3.867, 6.323, 8.696], [2.389, 8.674, 10.489], [5.434, 0.229, 8.123], [4.122, 8.143, 6.308], [0.334, 7.116, 10.485], [6.134, 4.733, 8.996], [9.126, 5.378, 7.509], [7.634, 10.082, 6.466], [3.843, 5.244, 7.502], [3.236, 0.863, 15.297], [5.618, 8.117, 20.87], [5.617, 10.84, 20.676], [0.118, 2.792, 17.002], [9.118, 8.117, 20.868], [7.37, 5.631, 22.631], [3.915, 8.27, 17.409], [7.372, 1.452, 19.134], [9.12, 10.84, 20.677], [0.367, 3.19, 22.681], [9.118, 4.338, 22.258], [7.419, 8.218, 17.402], [5.732, 0.6, 18.385], [3.867, 5.631, 22.631], [9.116, 2.866, 20.868], [2.119, 5.3, 18.66], [3.867, 8.439, 22.683], [7.368, 3.189, 22.687], [9.018, 0.409, 18.422], [7.348, 4.702, 14.831], [5.773, 2.038, 16.916], [9.119, 9.587, 22.26], [0.369, 8.439, 22.683], [0.369, 10.882, 22.634], [4.95, 5.375, 13.553], [0.23, 8.273, 17.456], [3.797, 6.829, 18.902], [9.085, 8.926, 18.523], [0.586, 4.104, 18.521], [0.308, 10.298, 17.189], [0.49, 6.759, 18.906], [0.367, 5.632, 22.631], [2.119, 4.337, 22.258], [7.404, 3.436, 16.54], [2.128, 1.943, 16.914], [5.727, 6.98, 17.105], [7.368, 10.88, 22.634], [3.504, 10.292, 16.978], [3.854, 1.391, 18.994], [9.12, 5.591, 20.674], [3.72, 2.745, 14.918], [2.119, 10.84, 20.676], [5.619, 5.591, 20.675], [5.619, 2.866, 20.871], [7.324, 6.856, 19.032], [5.619, 4.338, 22.258], [7.368, 7.002, 21.158], [3.759, 7.068, 15.587], [7.301, 4.344, 18.31], [9.062, 7.125, 16.797], [2.119, 2.865, 20.869], [0.314, 1.518, 18.964], [3.868, 3.19, 22.684], [3.868, 1.751, 21.159], [5.633, 5.538, 18.552], [7.369, 8.439, 22.685], [2.117, 5.591, 20.675], [2.118, 9.587, 22.259], [2.371, 5.138, 16.616], [10.659, 2.583, 14.938], [0.367, 7.001, 21.157], [5.619, 9.587, 22.26], [0.367, 1.751, 21.158], [2.118, 8.117, 20.867], [3.868, 10.881, 22.635], [3.9, 4.284, 18.769], [5.451, 4.604, 16.572], [2.053, 10.883, 18.44], [8.823, 1.933, 16.974], [7.367, 1.751, 21.16], [3.868, 7.002, 21.157], [5.813, 6.033, 15.175], [4.671, 10.077, 14.776], [3.828, 3.2, 11.762], [9.343, 4.35, 16.647], [6.988, 6.806, 12.778], [6.965, 7.851, 15.156], [9.684, 5.704, 14.764], [3.949, 3.156, 17.05], [1.712, 0.558, 14.088], [6.392, 7.639, 10.8], [5.425, 9.106, 18.316], [3.304, 4.195, 13.477], [3.704, 3.328, 9.539], [9.168, 5.536, 18.44], [2.104, 8.825, 18.304], [3.505, 9.903, 9.074], [7.172, 4.716, 12.525]]}, "run_times": ["melt and quench of 2 cells with the learned potential PET-MAD, 64 runs (160 atoms): 1,886 to 6,805 s each on 4 vCPUs (AMD EPYC, Intel Xeon).", "r²SCAN relaxation, 128 runs (160 atoms): 115 to 591 s each on 16 vCPUs (AMD EPYC, Intel Xeon).", "HSE06 single point, 4 runs (160 atoms): 429 to 851 s each on 16 vCPUs (AMD EPYC, Intel Xeon)."]}